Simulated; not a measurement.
{"formula": "Ni2CoCl6", "space_group": "C2/m", "property": "electric field gradients and quadrupole couplings", "method": {"name": "r²SCAN+U+rVV10 (U = 2.4 eV on Ni and 2.3 eV on Co)", "program": "our DFT code", "known_error": "In our tests on 74 crystals, none a known magnet or with a U, 83 quadrupole couplings lay typically 10% from the measured ones, but small ones can be far off, and in four salts with nearly degenerate d orbitals Fe's Mössbauer splittings were mostly 1.6 to 3 times too large."}, "notes": ["The gradients are for atoms at rest. Vzz is the tensor's principal value of largest size. A coupling is the size of eQVzz/h, for the isotope's tabulated quadrupole moment Q (Stone, IAEA, INDC(NDS)-0833, 2021). A site's number counts its element's sites in the structure's order.", "The gradient at Ni is less sure than the known error says. In our repeats of gradients over 0.3 × 10²¹ V/m² that passed our other checks, our DFT code's and VASP's sizes differed by over a quarter at 17 of 48 sites of Ni and 12 of 44 of Ir, against 4% of all others.", "The gradients are those of the magnetic state, whose order, uneven filling of the orbitals or slight distortion can give a site a gradient or an asymmetry that the structure's symmetry forbids. Where it makes a site's atoms differ, the largest is given. An NQR line leaves out the hyperfine field of that order, which would split it.", "The remaining notes are on the crystal's structure and ground state.", "In our tests on five chlorides and bromides, the gap in r²SCAN with a U was up to 1.5 eV too narrow.", "r²SCAN+U+rVV10 can choose the wrong magnetic order, or give one to a crystal that really has none."], "caution": "Some of these results are doubtful; see the notes after them.", "structure": {"cell": {"a": 12.974, "b": 3.494, "c": 8.344, "beta": 105.53}, "sites": [["Ni", "4i", 0.3326, 0, 0.6649], ["Co", "2a", 0, 0, 0], ["Cl", "4i", 0.0357, 0, 0.3033], ["Cl", "4i", 0.2993, 0, 0.3675], ["Cl", "4i", 0.365, 0, 0.9626]], "relaxed_in": "r²SCAN+U+rVV10 (U = 2.4 eV on Ni and 2.3 eV on Co)", "starting_structure": "a calculated one from the Alexandria database"}, "values": {"sites": {"Ni": {"Vzz_1e21_V_per_m2": 0.21, "asymmetry": 0.81, "isotope": "61Ni", "quadrupole_coupling_size_MHz": 0.813, "highest_NQR_line_MHz": 0.449}, "Co": {"Vzz_1e21_V_per_m2": 9.34, "asymmetry": 0.22, "isotope": "59Co", "quadrupole_coupling_size_MHz": 94.9, "highest_NQR_line_MHz": 20.2}, "Cl1": {"Vzz_1e21_V_per_m2": -3.25, "asymmetry": 0.35, "Vzz_axis": "at 62° to its shortest bond (to Ni)", "isotope": "35Cl", "quadrupole_coupling_size_MHz": 6.42, "highest_NQR_line_MHz": 3.27}, "Cl2": {"Vzz_1e21_V_per_m2": -3.26, "asymmetry": 0.09, "Vzz_axis": "at 59° to its shortest bond (to Ni)", "isotope": "35Cl", "quadrupole_coupling_size_MHz": 6.43, "highest_NQR_line_MHz": 3.22}, "Cl3": {"Vzz_1e21_V_per_m2": -2.35, "asymmetry": 0.7, "Vzz_axis": "at 63° to its shortest bond (to Ni)", "isotope": "35Cl", "quadrupole_coupling_size_MHz": 4.64, "highest_NQR_line_MHz": 2.51}}}, "ground_state": {"method": "r²SCAN+U+rVV10", "program": "our DFT code", "energy_above_hull_meV_per_atom": 1, "magnetic_order": "antiferromagnetic"}, "notes_on_the_results": {"notes": ["By Löwdin's projections, Cl1's p orbital along the axis of Vzz holds 1.88 electrons, and the two across it 1.84 each on average; Cl2's p orbital along the axis of Vzz holds 1.88 electrons, and the two across it 1.83 each on average; Cl3's p orbital along the axis of Vzz holds 1.88 electrons, and the two across it 1.84 each on average. These counts move charge from anions to cations, so they compare only between sites with like neighbours, and to about 0.03 electron. In our tests an imbalance of under 0.2 electron followed the gradient poorly.", "Where the asymmetry is near 1, Vzz's sign and axis say little.", "The remaining notes are on the crystal's structure and ground state.", "The electrons with a U may settle in several states, and this is the lowest that a search found in this cell."]}, "run_times": {"this_property": ["Our DFT code, r²SCAN+U+rVV10 single point with electric field gradients (18 atoms, 135 k-points, spin-polarised): 45 s on 16 vCPUs (Intel Xeon).", "Our DFT code, r²SCAN+U+rVV10 single point (18 atoms, 135 k-points, spin-polarised): 43 s on 16 vCPUs (Intel Xeon).", "Together these used 23 vCPU-minutes."]}}